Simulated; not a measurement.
{"material": "V₃Si on AlN(10-10)", "family": "contacts to nitride semiconductors", "design": {"semiconductor": "AlN", "face": "(10-10)", "contact": "V3Si"}, "name": "V₃Si on AlN(10-10)", "semiconductor": "AlN", "semiconductor_face": "(10-10)", "contact": "V3Si", "contact_structure": "A15", "contact_space_group": "Pm-3n", "spin": "none, so any magnetic order is left out", "terminating_element": null, "segregated_element": null, "method": "Periodic cells of alternating semiconductor and contact, each with two interfaces and its own orientation of the contact, which takes the strain. The learned potential PET-MAD chose each cell's endings and arrangement. Our DFT code then relaxed all but the semiconductor's middle in r²SCAN (PAW, 480 eV). A barrier joins r²SCAN's Fermi level to the bulk's HSE06 band edges through the electrostatic potential in that middle, with spin–orbit coupling in the valence edge. It and the interface energy are means of the cell's two interfaces. The interface energy is against the bulk semiconductor and the strained contact, whose strain energy is the learned potential's, at the chemical potentials given, which are in the middle of any range that is left free, and against the pure element for any added atoms. That with no reservoir has each cell at the potentials that favour it least, of those that the two crystals allow. A relaxation has settled once its forces are under 0.12 eV/Å and the next step promises under 0.03 eV, or once they are under 0.35 eV/Å and two steps have gained under 0.03 eV.", "check_against_measurements": {"summary": "This method failed its comparison with measurements on such contacts. Against published electron barriers of 13 contacts on GaN and AlN, it was 1.16 eV off (root mean square), though studies of n-type and p-type layers differ by more than that among themselves. Within one study, the difference between two contacts was 1.00 eV off, which is worse than the 0.42 eV of predicting none. AlGaN₂, BN, most compounds and interface energies are unchecked. That comparison came before the search was made to favour stoichiometric faces, and a rerun of most of its cases was still worse than predicting none. The calculated gaps of GaN and AlN are 3.15 and 5.61 eV, against a measured 3.43 (Liu et al., MRS Proceedings) and 6.02 (Physical Review B 82, 075208, 2010). So these values are this method's, and aren't known to be a real contact's.", "properties": {}}, "notes": ["with one cell, the barrier is that of the arrangement found, and another search could give a different one", "every interface is clean and at 0 K; the search lets the outer 3 to 4 Å of each crystal mix, which for a reactive metal can take up most or all of the contact, as that may be only 11 Å thick", "the search is short and can miss the lowest arrangement, and the barriers have no image lowering or band bending", "the k-mesh is shifted to leave out the zone's centre, so states at a band's very edge aren't sampled; a negative barrier means that the Fermi level lies in the band, and its size is rough", "VASP supplied the band edges' small steps from the k-mesh to the true extrema, and the spin–orbit shift", "in choosing the cells, any more or less N than a stoichiometric face has was priced at whichever end of the semiconductor's range of chemical potentials favours it least"], "electron_barrier_eV": 2.33, "hole_barrier_eV": 3.28, "hse06_band_gap_eV": 5.61, "interface_energy_J_per_m2": 1.85, "interface_energy_with_no_reservoir_J_per_m2": 1.97, "values_are": "means over the cells", "cells_without_a_result": 0, "barrier_standard_error_eV": 0.27, "barrier_standard_error_is": "from the 0.27 eV by which such a contact's cells usually scatter", "chemical_potentials_against_the_elements_eV": {"Al": -1.63, "N": -1.63, "V": -0.34, "Si": -1.01}, "cells": [{"contact_face": "(100)", "contact_strains_percent": [6.3, -0.4], "area_angstrom2": 46.3, "formula": "Al54N54Si14V40", "electron_barrier_eV": 2.33, "hole_barrier_eV": 3.28, "interface_energy_J_per_m2": 1.85, "k_mesh": [6, 4, 1], "largest_force_eV_per_angstrom": 0.051, "relaxation_settled": true, "thickest_mixed_layer_angstrom": 0.0, "contact_atoms": 54, "contact_atoms_over_3.6_angstrom_from_the_semiconductors": 38, "structure_from_the_learned_potential": {"lattice_angstrom": [[0.0, 4.974, 0.0], [-9.318, 0.0, 0.0], [-4.655, -2.479, 40.119]], "species": ["V", "V", "V", "V", "Si", "Si", "V", "V", "Si", "Si", "V", "V", "V", "V", "Al", "N", "N", "Al", "N", "Al", "Al", "N", "Al", "N", "Al", "N", "N", "N", "N", "Al", "Al", "Al", "N", "N", "N", "Al", "Al", "Al", "Al", "N", "Al", "N", "Al", "N", "Al", "N", "Al", "N", "Al", "N", "Al", "N", "Al", "N", "Al", "N", "Al", "N", "Al", "N", "Al", "N", "Al", "N", "Al", "N", "Al", "N", "Al", "N", "Al", "N", "Al", "N", "Al", "N", "Al", "N", "Al", "N", "Al", "N", "Al", "N", "Al", "N", "Al", "N", "Al", "N", "Al", "N", "Al", "N", "Al", "N", "Al", "N", "Al", "Al", "Al", "N", "N", "N", "Al", "Al", "Al", "N", "N", "N", "N", "Al", "Al", "N", "N", "Al", "Al", "N", "Al", "N", "N", "Al", "V", "V", "V", "V", "Si", "Si", "V", "V", "Si", "Si", "V", "V", "V", "V", "V", "V", "V", "V", "V", "V", "Si", "Si", "V", "V", "V", "V", "V", "V", "Si", "Si", "V", "V", "V", "V", "V", "V", "Si", "Si", "V", "V"], "cartesian_positions_angstrom": [[-9.094, 1.813, -15.538], [-4.423, 4.229, -15.527], [-9.094, 4.225, -15.53], [-4.423, 1.77, -15.522], [-6.762, 3.011, -15.456], [-2.108, 3.008, -15.443], [-6.734, 0.515, -14.237], [-2.127, 0.513, -14.193], [-9.066, 0.577, -13.448], [-4.454, 0.516, -13.356], [-0.833, 3.048, -13.214], [-5.591, 2.988, -13.216], [-7.957, 3.071, -13.144], [-3.28, 2.972, -13.111], [-6.214, 0.064, -11.308], [-6.251, 3.106, -11.315], [-9.312, 3.101, -11.26], [-3.102, 5.018, -11.199], [-3.09, 3.109, -11.18], [-0.002, 4.989, -11.112], [-4.681, 2.498, -10.339], [-4.678, 0.606, -10.312], [-7.763, 2.494, -10.316], [-7.737, 0.609, -10.309], [-1.538, 2.492, -10.302], [-1.563, 0.609, -10.292], [-4.671, 3.083, -8.555], [-7.764, 3.085, -8.548], [-1.546, 3.085, -8.532], [-4.669, 4.981, -8.506], [-7.75, 4.983, -8.497], [-1.559, 4.98, -8.482], [-9.313, 0.598, -7.628], [-3.115, 0.6, -7.625], [-6.21, 0.602, -7.618], [-3.113, 2.498, -7.627], [-6.212, 2.497, -7.62], [-9.313, 2.496, -7.616], [-6.211, 0.013, -5.815], [-6.212, 3.088, -5.841], [-3.108, 0.014, -5.818], [-3.107, 3.088, -5.844], [0.002, 0.013, -5.817], [0.001, 3.088, -5.839], [-7.765, 2.501, -4.931], [-7.765, 0.602, -4.931], [-4.659, 2.501, -4.931], [-4.659, 0.602, -4.931], [-1.553, 2.501, -4.931], [-1.553, 0.602, -4.931], [-4.659, 0.014, -3.138], [-4.659, 3.089, -3.138], [-1.553, 0.014, -3.138], [-1.553, 3.089, -3.138], [-7.765, 0.014, -3.138], [-7.765, 3.089, -3.138], [-6.212, 2.501, -2.242], [-6.212, 0.602, -2.242], [-3.106, 2.501, -2.242], [-3.106, 0.602, -2.242], [0.0, 2.501, -2.242], [0.0, 0.602, -2.242], [-3.106, 0.014, -0.448], [-3.106, 3.089, -0.448], [0.0, 0.014, -0.448], [0.0, 3.089, -0.448], [-6.212, 0.014, -0.448], [-6.212, 3.089, -0.448], [-4.659, 2.501, 0.448], [-4.659, 0.602, 0.448], [-1.553, 2.501, 0.448], [-1.553, 0.602, 0.448], [-7.765, 2.501, 0.448], [-7.765, 0.602, 0.448], [-1.553, 0.014, 2.242], [-1.553, 3.089, 2.242], [-7.765, 0.014, 2.242], [-7.765, 3.089, 2.242], [-4.659, 0.014, 2.242], [-4.659, 3.089, 2.242], [-3.106, 2.501, 3.138], [-3.106, 0.602, 3.138], [0.0, 2.501, 3.138], [0.0, 0.602, 3.138], [-6.212, 2.501, 3.138], [-6.212, 0.602, 3.138], [0.0, 0.014, 4.931], [0.0, 3.089, 4.931], [-6.212, 0.014, 4.931], [-6.212, 3.089, 4.931], [-3.106, 0.014, 4.931], [-3.106, 3.089, 4.931], [-1.552, 2.5, 5.815], [-1.554, 0.602, 5.84], [-7.767, 2.501, 5.818], [-7.766, 0.602, 5.844], [-4.657, 2.501, 5.817], [-4.658, 0.602, 5.838], [-4.652, 4.984, 7.616], [-1.551, 4.984, 7.62], [-7.77, 4.986, 7.627], [-1.549, 3.089, 7.618], [-7.772, 3.088, 7.625], [-4.651, 3.086, 7.627], [-6.216, 2.495, 8.48], [-3.089, 2.497, 8.496], [-0.008, 2.496, 8.505], [-6.203, 0.6, 8.531], [-3.104, 0.6, 8.547], [-0.01, 0.598, 8.555], [-6.218, 3.098, 10.291], [-6.192, 4.981, 10.302], [-3.101, 4.983, 10.316], [-3.075, 3.097, 10.308], [-0.014, 3.095, 10.313], [-0.02, 4.988, 10.339], [-4.659, 2.504, 11.111], [-7.745, 0.625, 11.177], [-7.756, 2.533, 11.198], [-4.65, 0.615, 11.262], [-1.591, 0.62, 11.314], [-1.551, 2.551, 11.306], [-7.929, 0.49, 13.108], [-3.29, 0.584, 13.141], [-0.929, 0.51, 13.216], [-5.492, 0.572, 13.216], [-9.109, 3.01, 13.356], [-4.404, 3.072, 13.448], [-6.781, 3.01, 14.186], [-2.072, 3.009, 14.232], [-6.763, 0.529, 15.444], [-2.1, 0.53, 15.457], [-9.078, 4.266, 15.519], [-9.078, 1.749, 15.525], [-4.432, 1.744, 15.526], [-4.432, 4.308, 15.537], [-2.088, 3.018, 16.555], [-6.751, 3.017, 16.538], [-0.887, 0.529, 17.763], [-5.555, 0.531, 17.763], [-3.287, 0.53, 17.77], [-7.947, 0.528, 17.758], [-9.076, 3.014, 17.777], [-4.424, 3.017, 17.778], [-2.09, 3.017, 18.944], [-6.75, 3.017, 18.945], [-9.08, 4.266, 20.058], [-4.422, 4.269, 20.058], [-9.08, 1.763, 20.058], [-4.422, 1.764, 20.058], [-2.092, 0.529, 20.06], [-6.753, 0.528, 20.06], [-2.09, 3.017, 21.176], [-6.75, 3.017, 21.174], [-0.887, 0.528, 22.351], [-5.554, 0.531, 22.352], [-3.288, 0.531, 22.348], [-7.948, 0.527, 22.359], [-9.076, 3.014, 22.34], [-4.424, 3.018, 22.34], [-2.087, 3.019, 23.564], [-6.75, 3.018, 23.583]]}, "structure_relaxed_in_r2scan": {"lattice_angstrom": [[0.0, 4.974, 0.0], [-9.318, 0.0, 0.0], [-4.627, -2.479, 40.094]], "species": ["V", "V", "V", "V", "Si", "Si", "V", "V", "Si", "Si", "V", "V", "V", "V", "Al", "N", "N", "Al", "N", "Al", "Al", "N", "Al", "N", "Al", "N", "N", "N", "N", "Al", "Al", "Al", "N", "N", "N", "Al", "Al", "Al", "Al", "N", "Al", "N", "Al", "N", "Al", "N", "Al", "N", "Al", "N", "Al", "N", "Al", "N", "Al", "N", "Al", "N", "Al", "N", "Al", "N", "Al", "N", "Al", "N", "Al", "N", "Al", "N", "Al", "N", "Al", "N", "Al", "N", "Al", "N", "Al", "N", "Al", "N", "Al", "N", "Al", "N", "Al", "N", "Al", "N", "Al", "N", "Al", "N", "Al", "N", "Al", "N", "Al", "Al", "Al", "N", "N", "N", "Al", "Al", "Al", "N", "N", "N", "N", "Al", "Al", "N", "N", "Al", "Al", "N", "Al", "N", "N", "Al", "V", "V", "V", "V", "Si", "Si", "V", "V", "Si", "Si", "V", "V", "V", "V", "V", "V", "V", "V", "V", "V", "Si", "Si", "V", "V", "V", "V", "V", "V", "Si", "Si", "V", "V", "V", "V", "V", "V", "Si", "Si", "V", "V"], "cartesian_positions_angstrom": [[-9.138, 1.782, -15.548], [-4.473, 4.245, -15.515], [-9.136, 4.23, -15.489], [-4.473, 1.751, -15.52], [-6.795, 3.002, -15.472], [-2.156, 3.002, -15.455], [-6.783, 0.507, -14.203], [-2.164, 0.504, -14.174], [-9.112, 0.607, -13.447], [-4.489, 0.527, -13.392], [-0.898, 3.065, -13.212], [-5.652, 2.982, -13.181], [-8.028, 3.078, -13.211], [-3.334, 2.976, -13.135], [-6.219, 0.069, -11.312], [-6.227, 3.121, -11.249], [-9.313, 3.108, -11.252], [-3.102, 5.026, -11.23], [-3.095, 3.122, -11.175], [-0.004, 4.994, -11.132], [-4.67, 2.507, -10.335], [-4.673, 0.62, -10.306], [-7.76, 2.501, -10.327], [-7.746, 0.618, -10.299], [-1.545, 2.498, -10.32], [-1.565, 0.618, -10.285], [-4.664, 3.092, -8.53], [-7.765, 3.092, -8.533], [-1.547, 3.091, -8.524], [-4.665, 4.989, -8.526], [-7.75, 4.99, -8.512], [-1.562, 4.987, -8.501], [-9.314, 0.602, -7.623], [-3.113, 0.603, -7.618], [-6.209, 0.605, -7.613], [-3.11, 2.502, -7.632], [-6.21, 2.502, -7.627], [-9.315, 2.501, -7.626], [-6.211, 0.014, -5.826], [-6.212, 3.089, -5.831], [-3.108, 0.014, -5.827], [-3.106, 3.088, -5.833], [0.001, 0.014, -5.828], [0.001, 3.088, -5.831], [-7.765, 2.501, -4.931], [-7.765, 0.602, -4.931], [-4.659, 2.501, -4.931], [-4.659, 0.602, -4.931], [-1.553, 2.501, -4.931], [-1.553, 0.602, -4.931], [-4.659, 0.014, -3.138], [-4.659, 3.089, -3.138], [-1.553, 0.014, -3.138], [-1.553, 3.089, -3.138], [-7.765, 0.014, -3.138], [-7.765, 3.089, -3.138], [-6.212, 2.501, -2.242], [-6.212, 0.602, -2.242], [-3.106, 2.501, -2.242], [-3.106, 0.602, -2.242], [0.0, 2.501, -2.242], [0.0, 0.602, -2.242], [-3.106, 0.014, -0.448], [-3.106, 3.089, -0.448], [0.0, 0.014, -0.448], [0.0, 3.089, -0.448], [-6.212, 0.014, -0.448], [-6.212, 3.089, -0.448], [-4.659, 2.501, 0.448], [-4.659, 0.602, 0.448], [-1.553, 2.501, 0.448], [-1.553, 0.602, 0.448], [-7.765, 2.501, 0.448], [-7.765, 0.602, 0.448], [-1.553, 0.014, 2.242], [-1.553, 3.089, 2.242], [-7.765, 0.014, 2.242], [-7.765, 3.089, 2.242], [-4.659, 0.014, 2.242], [-4.659, 3.089, 2.242], [-3.106, 2.501, 3.138], [-3.106, 0.602, 3.138], [0.0, 2.501, 3.138], [0.0, 0.602, 3.138], [-6.212, 2.501, 3.138], [-6.212, 0.602, 3.138], [0.0, 0.014, 4.931], [0.0, 3.089, 4.931], [-6.212, 0.014, 4.931], [-6.212, 3.089, 4.931], [-3.106, 0.014, 4.931], [-3.106, 3.089, 4.931], [-1.552, 2.501, 5.826], [-1.554, 0.603, 5.83], [-7.767, 2.501, 5.828], [-7.765, 0.602, 5.833], [-4.657, 2.501, 5.828], [-4.658, 0.602, 5.831], [-4.654, 4.989, 7.626], [-1.55, 4.989, 7.626], [-7.768, 4.989, 7.631], [-1.549, 3.092, 7.614], [-7.77, 3.09, 7.618], [-4.653, 3.089, 7.624], [-6.218, 2.5, 8.5], [-3.089, 2.503, 8.513], [-0.005, 2.502, 8.526], [-6.204, 0.604, 8.524], [-3.104, 0.606, 8.533], [-0.005, 0.605, 8.53], [-6.22, 3.105, 10.284], [-6.2, 4.985, 10.32], [-3.097, 4.989, 10.327], [-3.083, 3.106, 10.299], [-0.012, 3.108, 10.306], [-0.009, 4.994, 10.335], [-4.66, 2.509, 11.132], [-7.751, 0.636, 11.172], [-7.758, 2.539, 11.225], [-4.65, 0.623, 11.25], [-1.565, 0.636, 11.253], [-1.557, 2.557, 11.316], [-7.97, 0.492, 13.134], [-3.344, 0.598, 13.21], [-0.971, 0.495, 13.184], [-5.533, 0.574, 13.212], [-9.126, 3.016, 13.392], [-4.428, 3.096, 13.446], [-6.798, 2.993, 14.172], [-2.1, 2.998, 14.204], [-6.791, 0.52, 15.454], [-2.112, 0.519, 15.473], [-9.107, 4.242, 15.52], [-9.107, 1.762, 15.516], [-4.453, 1.748, 15.49], [-4.455, 4.273, 15.547], [-2.116, 3.003, 16.584], [-6.777, 3.003, 16.564], [-0.893, 0.512, 17.752], [-5.557, 0.513, 17.75], [-3.34, 0.513, 17.756], [-7.993, 0.512, 17.746], [-9.102, 3.001, 17.781], [-4.449, 2.992, 17.777], [-2.116, 3.005, 18.966], [-6.775, 3.005, 18.962], [-9.102, 4.254, 20.047], [-4.447, 4.256, 20.047], [-9.102, 1.754, 20.047], [-4.446, 1.751, 20.047], [-2.114, 0.515, 20.047], [-6.776, 0.515, 20.047], [-2.113, 3.004, 21.129], [-6.772, 3.005, 21.131], [-0.889, 0.514, 22.342], [-5.554, 0.515, 22.342], [-3.338, 0.515, 22.339], [-7.989, 0.514, 22.348], [-9.098, 3.003, 22.313], [-4.446, 2.994, 22.317], [-2.112, 3.006, 23.51], [-6.773, 3.006, 23.529]]}}], "notes_on_the_results": {"notes": ["the search could add or remove atoms at the chemical potentials given, as if from a reservoir, and the interface energy includes what that gained; had the two crystals been their only source, with pure elements left over, the same cells would give 1.97 J/m², or less if those elements reacted in turn"]}, "run_times": ["structure search with the learned potential PET-MAD, 3 runs (106 to 211 atoms): 848 to 1,370 s each on 16 vCPUs (AMD EPYC).", "r²SCAN relaxation in our DFT code (162 atoms): 729 s on 16 vCPUs (Intel Xeon).", "r²SCAN single point in our DFT code (162 atoms): 1,617 s on 16 vCPUs (Intel Xeon)."]}